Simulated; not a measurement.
{"film": "amorphous InGaZnO₄ of low density (5.53 g/cm³)", "defect": "one F in place of an O", "series": "F atoms in place of O in amorphous InGaZnO₄ of low density (5.53 g/cm³), from site to site", "method": "Plane-wave PAW DFT in our DFT code, at the one k-point (¼, ¼, ¼) and at the film's own fixed lattice. r²SCAN found the structures, with the middle of a smooth cutoff at 330 eV in the searches and then at 540 eV. HSE06, DD-PBE0 and HISS are single points at those structures, at 510 eV. DD-PBE0 has 1/ε∞ = 0.292 of exact exchange, by the film's calculated ε∞, and HISS is a double range-separated hybrid. An even number of electrons was relaxed without spin, and then tested for a lower magnetic state in r²SCAN, but not in the hybrids. \"HSE06, relaxed\" is no single point, but has each structure converged again in HSE06. At each charge DFT relaxed starting structures about the site. Where a first round of those gave a form of the wanted sort, with an even number of electrons, a learned potential proposed more. The lowest form of that sort was taken, which needn't be the lowest in the cell. Where hops were searched, it then settled, step by step, into any lower minimum that it reaches with its charge kept, either over less than 0.2 eV or, if that minimum is no hop away, by a way no higher than its lowest hop. The film wasn't annealed about it. At +1 it's the ion F⁻ at the chosen O's site, or within 2.5 Å of it. At −1, r²SCAN searched for a form that traps two further electrons on metals, of which one lies within 4.2 Å of that site or of the ion. Where there is none, or the level (+1/−1) lies over the conduction edge, it's a shallow donor as far as this search shows, and any such trap is at most metastable. Its starts had the ion at or beside its site, so that form and level are for an ion that has had no time to diffuse away. Parting into a neutral vacancy and a distant ion is often lower, and is estimated apart, where both were calculated. That adds the vacancy's formation energy to that of the added ion that is its cell's lowest in r²SCAN, with no interaction or barrier. Charge 0 wasn't searched, since all three traps of one electron that we tested gave it to the band in a larger cell. A formation energy has the Fermi level at the same method's conduction edge, counts F from ½F₂ and O from ½O₂ at rest, and has Kumagai and Oba's correction for a charge's images. A level (q/q′) is the Fermi level at which those charges' lowest forms tie. Unless they say otherwise, levels are counted from the same method's conduction edge in the perfect cell, with its atoms at rest, so a positive one is in the band. The valence edge is that cell's highest filled level, and a level under it means that the holes would rather be in the band. Two charges' forms may lie at different places, and what is calculated from both then includes the energy of that move. The edges are from a 2×2×2 mesh through Γ. Electrons that spread over more than a quarter of the atoms are the band's, and give no value. Atoms' charges and spins, lengths and harmonic wavenumbers are r²SCAN's, the last with all but the defect's own atoms held. A free energy adds the ideal gases, those atoms' modes and an O₂'s spin states, less the chosen O's three modes for each O of the film that those atoms include or replace, and no other change in the film's vibrations or edges. To see whether the glass itself had relaxed, each of r²SCAN's forms was undone and relaxed, which can miss a gain. A form one hop away wasn't, and may include one. It's the end of a hop that was recorded, and others may end lower. In, Ga and Zn count as bonded to O, F or N within 2.65, 2.35 and 2.5 Å, and to Cl within 0.35 more. Two anions are bonded within 2.1 Å, or 2.3 with Cl. A metal's count of O leaves out an added O₂. Its bond to O is broken or made if it passes that length by 0.15 Å on both sides. Coordinates are in Å from the middle of the defect's anions, or from the O that has most of a lone hole, as are a form's distances to the chosen site and to other forms. The film's change leaves out any atom that is added or taken out, with its bonds.", "film's_making": "The film is modelled by 8 cubic, periodic and stoichiometric cells of 168 atoms, with no surface and no hydrogen of their own. A learned potential cooled each from a melt, at 10 K/ps from 1,900 to 700 K, in a swollen box that it then released, which left it less dense, with wider voids. r²SCAN relaxed the cells to zero pressure, though a cube keeps a shear stress of about 1 GPa, and aged them: it put a vacancy (neutral, and +2) or a proton at each O, or a hydride beside each metal atom, relaxed, undid that and relaxed again, and kept any form that was over 0.04 eV lower with no O–O or metal–metal bond. A wider search can still find lower ones. A sputtered or ALD film isn't made so, and its structure may differ.", "known_errors": "At 30 sites of ten such defects in three compositions, r²SCAN's search was repeated with up to twice the starts and other random shakes. Of their 55 forms, 51 kept their energy within 0.05 eV. The other four differed by 0.3 to 0.5 eV (20 to 35% of r²SCAN's mean gap), two each way, so a search can miss a lower form. The two that fell were among the five traps beside F or Cl, so the level (+1/−1) may well be too high, there by 0.15 eV. In cells four times as large, relaxed again in r²SCAN at the lower cutoff and with no new search, 55 formation energies moved by 0.13 eV, and 39 levels by 0.12 (root mean squares; both about 9% of that gap). Those of charged added O, of two holes and of two trapped electrons moved by up to 0.5. At the same structures, 16 r²SCAN levels differed in VASP by 0.04 eV, and 47 formation energies by 0.08 (root mean squares; 3 and 6% of that gap). From each method's conduction edge, 27 two-electron levels of added O, and of N, F or Cl in an O's place, lay on average 0.60 eV higher in r²SCAN than in the RPA with G₀W₀'s edge, and 0.42 higher in HSE06 (20 and 14% of G₀W₀'s gap). DD-PBE0's and HISS's differed from the RPA's by 2 and 4% of it (root mean squares).", "lab_check": "No energy or level of this defect in an amorphous film was compared with a measurement, so those and their trends with composition are unchecked. In crystals, the enthalpies of making ZnF₂ and GaF₃ from their metals' oxides and F₂, with O₂ given off, were compared with measured ones, at 298 K and with r²SCAN's harmonic modes. HSE06's were 2.5% off (0.05 eV for each F; a root mean square), within our bar of 0.2 eV, r²SCAN's and DD-PBE0's 3%, and HISS's 6%. In crystalline In₂O₃ and ZnO, r²SCAN's search found no form that traps further electrons. That agrees with measured films of In₂O₃ and (Mg,Zn)O, in which F is a shallow donor, though most of their F gives no carrier. HSE06's gap of amorphous InGaZnO₄ is 21% under measured ones, and DD-PBE0's and HISS's are 8 to 9% over.", "cell": {"atoms": "In24 Ga24 Zn24 O96", "side_Å": 13.13, "film's_density_g/cm³": 5.53}, "site": "cell 3, site 116 (GaZn2), an O that was chosen at random, apart from its cell's others", "that_O_in_the_perfect_film": {"its_metals_(and_how_many_O_each_has)": "Ga at 1.85 Å (4 O), Zn at 1.87 Å (3 O), Zn at 1.97 Å (4 O)", "Bader_charge_e": -1.27, "electron's_potential_energy_over_the_mean_at_O_eV": 0.5, "atoms_within_3.5_Å_of_it_xyz": "O 0.00 0.00 0.00; Ga 0.25 0.26 1.81; Zn 0.97 1.27 -0.96; Zn 0.36 -1.77 -0.77; O 2.19 -1.11 -1.20; O -1.39 0.87 2.40; O 0.67 -1.31 2.63; O 1.57 1.43 2.34; O 0.98 3.03 -0.27; O -0.23 -3.24 0.29; Zn -0.53 -2.66 2.04"}, "cell's_gap_eV": {"r²SCAN": 1.5, "HSE06": 2.61, "DD-PBE0": 3.72, "HISS": 3.56, "HSE06, relaxed": 2.78}, "calculated_static_permittivity_in_the_correction": 11.0, "charges": [{"charge": "+1", "starting_structures": "26", "it_is": "a fluoride ion", "its_anions": [{"atom": "F", "its_metals_(and_how_many_O_each_has)": "Ga at 1.88 Å (3 O), Zn at 2.04 Å (4 O)", "Bader_charge_e": -0.78}], "from_the_chosen_site_Å": 0.53, "film's_change": {"furthest_move": "Zn by 0.89 Å", "move_over_0.5_Å": "2 Zn and 2 O", "bonds_broken": "1 Zn–O", "bonds_made": "4 Zn–O"}, "atoms_within_3.5_Å_xyz": "F 0.00 0.00 0.00; Ga 0.01 0.27 1.86; Zn 1.30 1.12 -1.11; O 1.84 -0.94 -1.51; Zn 0.35 -2.22 -1.29; O -1.73 0.78 2.01; O 0.24 -1.40 2.53; O 0.65 2.80 -0.49; O 1.41 1.23 2.43; Zn -0.88 -2.68 1.67; O -0.64 -3.25 -0.08; O 3.18 -0.60 1.22", "its_own_atoms'_wavenumbers_cm⁻¹": [452, 249, 198], "formation_energy_eV": {"r²SCAN": -1.61, "HSE06": -1.38, "DD-PBE0": -0.96, "HISS": -1.06, "HSE06, relaxed": -1.33}, "of_which_the_images'_correction_in_r²SCAN_eV": 0.1, "to_add_for_a_free_energy_eV": {"against": "1 bar of F₂ and 0.2 bar of O₂", "100 °C": -0.07}}, {"charge": "−1", "starting_structures": "34, of which 19 shared their charge with a band, or had no bond to hold it", "it_is": "a fluoride ion, with two electrons trapped near it", "its_anions": [{"atom": "F", "its_metals_(and_how_many_O_each_has)": "Zn at 1.92 Å (3 O), Zn at 2.03 Å (4 O)", "Bader_charge_e": -0.77}], "trapped_electrons": {"of_the_highest_filled_level": "Ga with 3 O has 22% (and gains 0.71 e), Zn with 3 O has 22% (and gains 0.44 e)", "closest_of_those_metals": "Ga–Zn at 2.46 Å, against 3.03 in the perfect film"}, "from_the_chosen_site_Å": 0.89, "film's_change": {"furthest_move": "O by 2.77 Å", "move_over_0.5_Å": "3 O, 1 Ga and 3 Zn", "bonds_broken": "2 Zn–O", "bonds_made": "1 In–O, 1 Ga–O and 4 Zn–O"}, "atoms_within_3.5_Å_xyz": "F 0.00 0.00 0.00; Zn 1.45 1.25 -0.15; Zn 0.88 -1.83 -0.16; O 2.53 -0.64 -0.33; O 0.16 -2.17 -2.08; O 0.19 -2.98 1.20; O 1.42 2.95 0.65; O 2.15 1.66 -1.96; O -0.88 0.98 3.10; Zn 0.06 -1.99 2.82", "its_own_atoms'_wavenumbers_cm⁻¹": [391, 307, 116], "trapped_electrons'_Kohn–Sham_level_from_the_conduction_edge_eV": {"r²SCAN": -0.41, "HSE06": -1.0, "DD-PBE0": -1.97, "HISS": -1.51, "HSE06, relaxed": -1.07}, "formation_energy_eV": {"r²SCAN": 0.45, "HSE06": 0.37, "DD-PBE0": -0.04, "HISS": 0.3, "HSE06, relaxed": 0.35}, "of_which_the_images'_correction_in_r²SCAN_eV": 0.13, "to_add_for_a_free_energy_eV": {"against": "1 bar of F₂ and 0.2 bar of O₂"}}], "between_the_charges'_forms_in_r²SCAN_Å": {"+1 and −1": 1.4}, "levels_from_the_conduction_edge_eV": {"(+1/−1)": {"r²SCAN": 1.03, "HSE06": 0.87, "DD-PBE0": 0.46, "HISS": 0.68, "HSE06, relaxed": 0.84}}, "stablest_of_these_charges_at_the_conduction_edge,_before_any_hop": {"r²SCAN": "+1", "HSE06": "+1", "DD-PBE0": "+1", "HISS": "+1", "HSE06, relaxed": "+1"}, "those_methods_agree_on_it": true, "formation_energy_of_this_site's_bare_vacancy,_before_any_settling_elsewhere,_by_charge_eV": {"+2": {"r²SCAN": 2.59, "HSE06": 2.94, "DD-PBE0": 3.94, "HISS": 4.1, "HSE06, relaxed": 3.0}, "0": {"r²SCAN": 3.43, "HSE06": 3.4, "DD-PBE0": 3.5, "HISS": 3.88, "HSE06, relaxed": 3.41}}, "energy_of_filling_it_from_½F₂,_with_electrons_at_the_conduction_edge_eV": {"from charge 0 to +1": {"r²SCAN": -5.03, "HSE06": -4.78, "DD-PBE0": -4.46, "HISS": -4.94, "HSE06, relaxed": -4.74}, "from charge +2 to +1": {"r²SCAN": -4.2, "HSE06": -4.32, "DD-PBE0": -4.9, "HISS": -5.16, "HSE06, relaxed": -4.33}}, "if_it_parts_into_that_vacancy_and_a_distant_ion": {"added_ions_compared_in_this_cell": 2, "formation_energy_of_the_lowest_at_−1_eV": {"r²SCAN": -3.16, "HSE06": -3.16, "DD-PBE0": -3.63, "HISS": -3.62, "HSE06, relaxed": -3.17}, "its_sum_with_the_neutral_vacancy's_eV": {"r²SCAN": 0.27, "HSE06": 0.24, "DD-PBE0": -0.12, "HISS": 0.26, "HSE06, relaxed": 0.24}, "that_sum_over_the_searched_form_at_−1_eV": {"r²SCAN": -0.18, "HSE06": -0.13, "DD-PBE0": -0.09, "HISS": -0.04, "HSE06, relaxed": -0.11}, "level_(+1/−1)_with_that_sum,_from_the_conduction_edge_eV": {"r²SCAN": 0.94, "HSE06": 0.81, "DD-PBE0": 0.42, "HISS": 0.66, "HSE06, relaxed": 0.79}, "note": "The bare vacancy is shallow in r²SCAN, so the band may take its electrons."}, "notes": ["At charge −1, in r²SCAN, the highest filled level lies within 0.55 eV of the conduction edge, so in a larger cell the band may take its electrons.", "At charge −1, the film doesn't go back once the defect is undone, but in r²SCAN stays 0.17 eV over where it began.", "In r²SCAN, HSE06, DD-PBE0, HISS and relaxed HSE06 it's a shallow donor here, unless the ion can leave its site behind, and this form at −1 is at most metastable.", "HSE06's relaxation of the perfect film moved an atom by 0.6 Å, so its formation energies may include a change of the film's own."], "note_on_the_runs": "A run of rough relaxations has up to four, with the time of all and the steps of the longest.", "run_times": ["rough r²SCAN relaxations of a search, in our DFT code, 33 runs (168 atoms): 107 to 4,146 s each on 4 vCPUs (AMD EPYC, Intel Xeon).", "relaxations with a learned potential, and not DFT (168 atoms): 5 s on one shared H100.", "r²SCAN relaxation and single point, in our DFT code, 5 runs (168 atoms): 216 to 621 s each on 8 vCPUs (AMD EPYC, Intel Xeon).", "single points in HSE06, DD-PBE0, HISS, with the search for lower states, in our DFT code, 2 runs (168 atoms): 44 to 49 s each on one H100.", "HSE06 relaxation and single point, in our DFT code, 2 runs (168 atoms): 27 to 28 s each on one H100.", "r²SCAN force constants by finite differences, in our DFT code, 3 runs (168 atoms): 316 to 626 s each on 8 vCPUs (AMD EPYC, Intel Xeon).", "the molecule F₂ in each method, with its modes, in our DFT code (2 atoms): 455 s on 8 vCPUs (Intel Xeon).", "the molecule O₂ in each method, in our DFT code (2 atoms): 229 s on 8 vCPUs (AMD EPYC).", "rough r²SCAN relaxations of a search, in our DFT code (168 atoms): 63 s on 8 vCPUs (AMD EPYC).", "single points in HSE06, DD-PBE0, HISS, with the search for lower states, in our DFT code (168 atoms): 55 s on one H200.", "HSE06 relaxation and single point, in our DFT code (168 atoms): 26 s on one H200.", "single points in r²SCAN, HSE06, DD-PBE0, HISS, with the search for lower states, in our DFT code (168 atoms): 135 s on one H200.", "single points in HSE06, with the search for lower states, in our DFT code (168 atoms): 38 s on one H200."]}